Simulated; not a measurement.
{"formula": "Ti4Mn3Co", "space_group": "P4/mmm", "property": "electric field gradients and quadrupole couplings", "method": {"name": "r²SCAN", "program": "dft", "known_error": "In our tests on 74 crystals, none a known magnet or with a U, 83 quadrupole couplings lay typically 10% from the measured ones, but small ones can be far off, and in four salts with nearly degenerate d orbitals Fe's Mössbauer splittings were mostly 1.6 to 3 times too large."}, "notes": ["The gradients are for atoms at rest. Vzz is the tensor's principal value of largest size. A coupling is the size of eQVzz/h, for the isotope's tabulated quadrupole moment Q (Stone, IAEA, INDC(NDS)-0833, 2021). A site's number counts its element's sites in the structure's order.", "The gradients are those of the magnetic state, whose order, uneven filling of the orbitals or slight distortion can give a site a gradient or an asymmetry that the structure's symmetry forbids. Where it makes a site's atoms differ, the largest is given. An NQR line leaves out the hyperfine field of that order, which would split it.", "The remaining notes are on the crystal's structure and ground state.", "r²SCAN puts the magnetic metals Cr, Fe and Co too low in energy beside many of their compounds, so one that has been made can seem unstable, most of all where that element is among its competing phases.", "r²SCAN can give a metal moments that are too large, or that the real one lacks, and can choose the wrong order."], "values": {"sites": {"Ti1": {"Vzz_1e21_V_per_m2": 0.41, "asymmetry": 0.0, "isotope": "49Ti", "quadrupole_coupling_size_MHz": 2.46, "highest_NQR_line_MHz": 0.526}, "Ti2": {"Vzz_1e21_V_per_m2": 0.53, "asymmetry": 0.0, "isotope": "49Ti", "quadrupole_coupling_size_MHz": 3.19, "highest_NQR_line_MHz": 0.683}, "Mn1": {"Vzz_1e21_V_per_m2": -0.98, "asymmetry": 0.0, "isotope": "55Mn", "quadrupole_coupling_size_MHz": 7.84, "highest_NQR_line_MHz": 2.35}, "Mn2": {"Vzz_1e21_V_per_m2": 1.6, "asymmetry": 0.0, "isotope": "55Mn", "quadrupole_coupling_size_MHz": 12.7, "highest_NQR_line_MHz": 3.82}, "Co": {"Vzz_1e21_V_per_m2": -2.28, "asymmetry": 0.0, "Vzz_axis": "along c", "isotope": "59Co", "quadrupole_coupling_size_MHz": 23.2, "highest_NQR_line_MHz": 4.96}}}, "structure": {"cell": {"a": 2.993, "c": 11.993}, "sites": [["Ti", "2g", 0, 0, 0.1345], ["Ti", "2g", 0, 0, 0.3752], ["Mn", "1c", 0.5, 0.5, 0], ["Mn", "2h", 0.5, 0.5, 0.2541], ["Co", "1d", 0.5, 0.5, 0.5]], "relaxed_in": "r²SCAN", "starting_structure": "a guess, made by putting other elements into a known structure and scaling its cell"}, "ground_state": {"method": "r²SCAN", "program": "dft", "energy_above_hull_meV_per_atom": 4, "magnetic_order": "ferrimagnetic"}, "notes_on_the_results": {"notes": ["By Löwdin's projections, Co's d orbitals hold 7.86 electrons, and dxy + dx²−y² − (dxz + dyz)/2 − dz² is +0.01, with z along the axis of Vzz. These counts move charge from anions to cations, so they compare only between sites with like neighbours, and to about 0.03 electron. A positive imbalance makes Vzz more positive, but uneven p orbitals, which aren't counted, often outweigh it.", "At Ti1, Ti2, Mn1 and Mn2, a coarser mesh of k-points may change the gradient by up to a quarter, or by 0.04 × 10²¹ V/m² where it is small."]}, "run_times": {"this_property": ["r²SCAN single point with electric field gradients, 2 runs (8 atoms, spin-polarised): 68 s (1,734 k-points) and 1.8 min (3,610 k-points) on 16 vCPUs (Intel Xeon).", "r²SCAN single point (8 atoms, 864 k-points, spin-polarised): 3.4 min on 4 vCPUs (Intel Xeon).", "Together these used 60 vCPU-minutes."]}}